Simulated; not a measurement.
{"formula": "CoIrPt2", "space_group": "R3m", "property": "magnetic ground state among collinear orders", "method": {"name": "r²SCAN", "program": "dft", "known_error": "On metals of V to Ni other than oxides and halides in our tests, it told rightly whether a magnet has a net moment or is an antiferromagnet in 82 of 96, made strong magnets' net moments 14% too large on average, and gave moments to 13 of 22 that have no magnetic order. Its competing phases and elements may have used any of our builds. Put on one zero, their energies agreed within 0.13 meV per atom in nine of ten, but about one magnetic run in fifty ended in another state."}, "notes": ["The moments are spins alone, and a site's is that within a sphere whose radius is about 0.4 of its atom's shortest bond.", "A label such as Pt2 counts that element's sites, in the structure's order.", "The values with spin–orbit coupling rest on a further run, with no atom moved and the spins started along c. All the others leave it out.", "r²SCAN puts the magnetic metals Cr, Fe and Co too low in energy beside many of their compounds, so one that has been made can seem unstable, most of all where that element is among its competing phases.", "Plain r²SCAN's moments in the antiferromagnetic metals that we tested were about right where the measured ones are large, but 1 to 2 μB too high where those are about 2 μB or less. Plain r²SCAN also gives moments, small or large, to many metals that have no magnetic order."], "caution": "Some of these results are doubtful; see the notes after them.", "values": {"magnetic_order": "antiferromagnetic", "kind_of_order_is_decided_in_this_method": true, "net_moment_μB_per_formula_unit": 0.0, "site_moments_μB": {"Co": [2.18, -2.18], "Ir": [0.46, -0.46], "Pt2": [0.3, -0.3]}, "with_spin_orbit": {"sizes_of_spin_moments_μB": {"Co": 2.15, "Ir": 0.34, "Pt": {"from": 0.05, "to": 0.28}}}, "without_it_on_the_same_k_points": {"sizes_of_spin_moments_μB": {"Co": 2.19, "Ir": 0.4, "Pt": {"from": 0.03, "to": 0.3}}}, "list_of_orders": [{"order": "the ground state's order (spins opposed in none of the Co–Co pairs at 2.71 Å and all at 9.02 Å)", "energy_meV_per_magnetic_atom": -7.4}, {"order": "parallel spins", "energy_meV_per_magnetic_atom": 0}, {"order": "spins opposed in none of the Co–Co pairs at 2.71 Å and half at 9.02 Å", "energy_meV_per_magnetic_atom": 1.4}, {"order": "spins opposed in 1/3 of the Co–Co pairs at 2.71 Å and 5/6 at 9.02 Å", "energy_meV_per_magnetic_atom": 95}]}, "structure": {"cell": {"a": 2.714, "c": 26.566}, "sites": [["Co", "3a", 0, 0, 0], ["Ir", "3a", 0, 0, 0.2574], ["Pt", "3a", 0, 0, 0.5027], ["Pt", "3a", 0, 0, 0.7455]], "relaxed_in": "r²SCAN", "starting_structure": "a calculated one from the Alexandria database"}, "ground_state": {"method": "r²SCAN", "program": "dft", "energy_above_hull_meV_per_atom": 111}, "notes_on_the_results": {"notes": ["By their coarse meshes of k-points, the list's energies can be several meV off.", "Spins are parallel out to 8.14 Å, and opposed in all of the Co–Co pairs at 8.99 Å and in half at 9.40 Å. The spins form alternating (001) layers, 8.9 Å apart.", "This is the lowest state found from nine collinear starts. The list's distances and energies, per Co, are from rougher runs with fewer k-points, on the structure relaxed from parallel spins. With the two compared states relaxed and with the full k-points, this state lies 12.2 meV per Co below parallel spins. The list leaves out further states, from +146 up."]}}